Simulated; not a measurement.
{"formula": "BaSr2F6", "space_group": "I4/mmm", "property": "point defect", "of": {"defect": "Ba vacancy"}, "method": {"name": "r²SCAN supercell at one k-point, searched from several starting structures in PBEsol, corrected for its size, and set against HSE06's band edges", "program": "VASP 6.6.1, with our DFT code for the band edges and the permittivity, and pydefect 0.10.1 for the correction", "known_error": "This sort of defect wasn't checked systematically, but donors' levels deeper than 0.1 eV were 0.4 eV from measured ones on average, and anion vacancies' 0.6 eV, and localised holes were up to 0.8 eV too deep; formation energies were 0.5 eV off for Schottky and Frenkel pairs, nearly all in halides, and a like calculation of neutral oxygen vacancies was 0.8 eV off."}, "notes": ["The remaining notes are on the crystal's structure and ground state.", "The gap of a halide in r²SCAN is typically 25 to 35% too narrow, by our tests."], "caution": "Some of these results are doubtful; see the notes after them.", "values": {"host_band_gap_eV": 8.66, "stable_charges": [-1, -2], "further_charges_may_be_stable": true, "transition_levels": [{"charges": "-1/-2", "above_valence_band_eV": 3.19, "below_conduction_band_eV": 5.47, "kind": "hole localised at the defect"}], "formation_energy_with_fermi_level_at_valence_band_top_eV": {"-1": 4.43, "-2": 7.63}, "formation_energy_with_fermi_level_in_mid_gap_eV": -1.03, "growth_for_these_energies": {"favours_the_defect": "most", "chemical_potentials_from_elements_at_0_K_eV": {"Ba": -10.37}, "in_equilibrium_with": ["the phases into which the crystal would decompose, in its place", "F₂ gas at 1000 K and 1 bar", "solid BaF₂ from the Materials Project"]}, "opposite_growth": {"chemical_potentials_from_elements_at_0_K_eV": {"Ba": 0.0}, "in_equilibrium_with": ["the phases into which the crystal would decompose, in its place", "elemental Ba"], "adds_to_formation_energy_eV": 10.37}, "unpaired_electrons": {"-1": 1, "-2": 0}, "capture_of_a_carrier": {"charge_before": -1, "captures": "electron", "zero_phonon_line_eV": 5.47, "relaxation_energy_eV": 2.94, "mean_phonon_energy_meV": 45, "huang_rhys_factor": 66.1, "classical_barrier_to_nonradiative_capture_eV": 0.54, "emission_peak_if_radiative_eV": 2.53, "emission_width_at_300_K_eV": 1.02}}, "structure": {"cell": {"a": 4.177, "c": 17.895}, "sites": [["Ba", "2a", 0, 0, 0], ["Sr", "4e", 0, 0, 0.3295], ["F", "4d", 0, 0.5, 0.25], ["F", "8g", 0, 0.5, 0.0904]], "relaxed_in": "r²SCAN", "starting_structure": "a calculated one from the Alexandria database"}, "ground_state": {"method": "r²SCAN", "program": "our DFT code", "energy_above_hull_meV_per_atom": 14, "magnetic_order": "none"}, "notes_on_the_results": {"notes": ["Charges from +2 to −2 were calculated, in a supercell of 81 atoms whose images lie 12.5 Å apart. There, at one mean-value k-point, away from Γ, VASP relaxed 22 defect structures with PBEsol, and then, with r²SCAN, the best at each charge that the defect held. A relaxation stops, often at its first step in the second functional, once it is predicted to gain under 4 meV more in the first or 8 meV in the second, and that gain is counted. One that runs out of steps may have up to 50 meV left. The size correction (after Kumagai and Oba) uses a static permittivity of 7.1.", "Aligned by the mean electrostatic potential, HSE06's valence-band top lies 1.03 eV below r²SCAN's, and its conduction-band bottom 0.41 eV above r²SCAN's, whose gap is 7.23 eV with the supercell's settings. Unless it is said below, a deep level stays put while those edges move, so its depth changes by that edge's shift.", "At the level (−1/−2) the hole is localised on a pair of F that were 3.20 Å apart. Its energy is taken from the orbital that it empties, in the distorted cell with that orbital filled, since r²SCAN would spread it out, and moves with the valence-band top from r²SCAN to HSE06.", "At a charge of −2, its 8 nearest F (at first 2.64 Å away) move about 0.25 Å outwards. At a charge of +1, with one unpaired electron and 81% of the atoms' spin on four F, one F atom nearby moves 1.7 Å towards the site, and then has 2 F at 1.72 Å. At a charge of −1 the defect has the localised hole. It is shared by two F, which close from 3.20 to 2.04 Å and hold 48% of its orbital each.", "These energies put the crystal 14 meV per atom above its competing phases of other formulas, which is within the functional's error, so it is taken as level with them, which narrows the chemical potentials' range or fixes them.", "At a charge of −1 the defect can capture an electron from the conduction-band bottom, which frees 5.47 eV. The atoms then move, by 5.2 amu^½ Å in mass-weighted distance, and give 2.94 eV to phonons, so the emission peaks at 2.53 eV. Of that relaxation, 0.58 eV is the correction for the cell's size, mostly for the ions' polarisation beyond it. The motion and its forces are only those within the cell. By the forces that set off that motion, the phonons' mean energy is 45 meV, and so the Huang–Rhys factor is 66. That makes the band 0.85 eV wide at half its height in the cold, and 1.02 eV at 300 K. The two states' parabolas cross 0.54 eV up, which is the classical barrier to capture without light. Any error in HSE06's gap passes into these energies. Stiff modes rule the phonons' mean energy, so the Huang–Rhys factor is a lower bound. The electron is taken from its band's edge, though by this method it first traps itself in this crystal, by perhaps 0.64 eV, which would lower the zero-phonon line by as much. In our tests in GaN, this method's emission peaks were 0.15 to 0.9 eV too low.", "At a charge of +2 and 0 at least one starting structure didn't settle, or rearranged the whole cell, and is left out. At a charge of 0 or above, the vacancy's holes can bond the anions around it in many ways. So further starting structures brought those anions together, or moved one towards the empty site. The most promising new structures, if any, were also relaxed in r²SCAN, and count where it finds them clearly lower. A still lower one isn't ruled out.", "At a charge of +1, but for the move of the valence-band top to HSE06's, holes are bound hardly more deeply than in the perfect crystal, if at all, and may lie on the host. So that charge isn't counted. By this method a hole also traps itself in the perfect crystal, by 1.76 eV, so no more than the rest of its depth binds it to the defect. Whether a charge more positive than −1 is stable isn't known, since that turns on an energy that this method can't give.", "These numbers aren't settled, and are only for information. With the Fermi level at the valence-band top, the formation energy came out at 2.94 eV at a charge of +1 and 4.13 eV at 0. Counted from the valence-band top, the runs put the level (+1/−1) at 0.75 eV.", "F₂ is taken as no richer than at 1000 K and 1 bar, and all else is at 0 K. With the Fermi level less than 4.85 eV below the conduction-band bottom its energy is below zero, so it would form until it had pushed the Fermi level back.", "Only the nearest neighbours are listed, so longer bonds may be left out. HSE06 often makes so wide a gap too narrow, by a few tenths of an eV or, in the widest, by over 2 eV, so levels may lie further from one edge or both than is given, and one just inside the true gap may be missed. The edges' error also passes into the formation energies of charged states, and of those with a shallow or localised carrier."]}, "run_times": {"this_property": ["Our DFT code, r²SCAN single point (9 atoms, 64 k-points): 6 s on 4 vCPUs (AMD EPYC).", "Our DFT code, HSE06 single point with band energies (9 atoms, 75 k-points, bands at 4 k-points): 39 s on 16 vCPUs (AMD EPYC).", "Our DFT code, r²SCAN single point with band energies (9 atoms, 147 k-points, bands at 4 k-points): 7 s on 4 vCPUs (AMD EPYC).", "Our DFT code, r²SCAN DFPT Γ-point phonons, permittivity and Born charges with their ground state (9 atoms, 64 k-points, further k-points of its own for the field's response): 15 s on 16 vCPUs (AMD EPYC).", "pydefect, finite-size charge corrections, 25 runs: 2 to 3 s each on 4 vCPUs, summing to 62 s.", "Its runs, timed or not, include those on the perfect crystal, and any on an element, but not those behind its hull of competing phases."]}}